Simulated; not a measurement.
{"formula": "ZrOSCl6", "space_group": "P2_1/c", "property": "effective masses", "method": {"name": "r²SCAN+rVV10 without spin–orbit coupling or phonons, as the bare bands' conductivity masses, averaged over each edge's carriers at 300 K", "program": "The DFT code and BoltzTraP2 26.3.1"}, "notes": ["A carrier's mass is the harmonic mean over directions.", "The distance to the next band is the least at one k-point, among the states within 0.1 eV of the edge.", "The remaining notes are on the crystal's structure and ground state.", "A real form can lie above another if it is made at high pressure or temperature. DFT can also misrank two forms, as r²SCAN puts rutile above anatase, and hcp Co above bcc.", "Another structure of this formula may hold other molecules, as an isomer does, and then isn't a form of the same compound.", "In a crystal of molecules, the gap in r²SCAN+rVV10 was typically 35 to 45% narrower than by G₀W₀ in our tests."], "caution": "The crystal's structure or ground state is in some doubt; see the notes after the results.", "structure": {"cell": {"a": 7.037, "b": 23.563, "c": 6.645, "beta": 115.11}, "sites": [["Zr", "4e", 0.1588, 0.0703, 0.0027], ["O", "4e", 0.1727, 0.5952, 0.7372], ["S", "4e", 0.3394, 0.6297, 0.9042], ["Cl", "4e", 0.0396, 0.5243, 0.2874], ["Cl", "4e", 0.1769, 0.1575, 0.1892], ["Cl", "4e", 0.2236, 0.6561, 0.1254], ["Cl", "4e", 0.2752, 0.1033, 0.7386], ["Cl", "4e", 0.3314, 0.7067, 0.753], ["Cl", "4e", 0.477, 0.0299, 0.256]], "relaxed_in": "r²SCAN+rVV10", "starting_structure": "a measured one from the Crystallography Open Database"}, "values": {"electron_mass_mₑ": 3.9, "electron_masses_by_direction_mₑ": {"at 12° from the normal to the bc plane": 2.2, "at 12° from c": 4.7, "along b": 9.7}, "electron_density_of_states_mass_mₑ": 4.8, "effective_density_of_conduction_states_at_300_K_per_cm3": 2.6e+20, "conduction_bottom_at": "Γ", "distance_to_the_next_conduction_band_eV": 0.0, "hole_mass_mₑ": 6.9, "hole_masses_by_direction_mₑ": {"along a": 3.3, "normal to the ab plane": 10, "along b": 31}, "hole_density_of_states_mass_mₑ": 10, "effective_density_of_valence_states_at_300_K_per_cm3": 8.3e+20, "valence_top_at": "Γ", "distance_to_the_next_valence_band_eV": 0.0}, "ground_state": {"method": "r²SCAN+rVV10", "program": "dft", "energy_above_hull_meV_per_atom": 14, "magnetic_order": "none"}, "notes_on_the_results": {"notes": ["The remaining notes are on the crystal's structure and ground state.", "The crystal's relaxation moved far from the starting structure.", "Its cell's b ends 9% longer than in the measured structure from which it began, which is beyond the usual error.", "The crystal lies 14 meV per atom above another structure of this formula, one from the Materials Project in space group P2_1/c too but with its atoms arranged differently."], "on_the_method": {"known_error": "We have no test on crystals of molecules or on bands as narrow as its electrons' and holes', whose masses depend strongly on the functional, and whose real carriers often hop as small polarons."}}, "run_times": {"this_property": ["r²SCAN+rVV10 single point with band energies, 6 runs (36 atoms, 12 k-points): from 11 s (bands at 2 k-points) to 2.0 min (bands at 320 k-points) on 16 vCPUs (AMD EPYC), summing to 6.5 min.", "BoltzTraP2, band interpolation and Boltzmann transport (36 atoms, 21 bands, 380 irreducible k-points): 4 s on 4 vCPUs (AMD EPYC).", "Together these used 1.7 vCPU-hours."]}}